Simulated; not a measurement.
{"formula": "KCuHF6", "space_group": "P1", "property": "Bader charges", "method": {"name": "r²SCAN, with Bader's analysis of the density", "program": "our DFT code", "known_error": "In our tests on over 100 crystals, our DFT code's and VASP's mean charges of an element differed by 0.01 e in the median, and by about 0.3 e at most, in perchlorates, where our DFT code's match a calculation with all the electrons."}, "notes": ["Sites are numbered by element in the order of the structure's list, and are given only where an element's atoms differ by 0.05 e or more.", "A Bader charge is not an oxidation state: in a salt it's usually smaller, and in an alloy it also counts how the atoms share the space.", "Our own script averages the atoms' charges, and gives any maximum of the density on a bond between two like atoms of a non-metal or metalloid to those atoms.", "The remaining notes are on the crystal's structure and ground state.", "r²SCAN can choose the wrong magnetic order, or give one to a crystal that really has none."], "caution": "The crystal's structure or ground state is in some doubt; see the notes after the results.", "structure": {"cell": {"a": 4.909, "b": 4.999, "c": 4.94, "alpha": 91.14, "beta": 98.61, "gamma": 106.46}, "sites": [["K", "1a", 0, 0, 0], ["Cu", "1a", 0.4981, 0.5072, 0.5047], ["H", "1a", 0.5047, 1.0122, 0.4892], ["F", "1a", 0.1683, 0.2911, 0.5759], ["F", "1a", 0.3176, 0.5685, 0.1858], ["F", "1a", 0.4525, 0.8425, 0.6655], ["F", "1a", 0.5477, 0.1608, 0.3368], ["F", "1a", 0.6794, 0.4391, 0.8204], ["F", "1a", 0.8293, 0.7169, 0.4301]], "relaxed_in": "r²SCAN", "starting_structure": "a calculated one from the Alexandria database"}, "values": {"mean_charges_e": {"K": 0.93, "Cu": 1.83, "H": 0.74, "F": -0.58}, "charges_of_unlike_sites_e": {"F1": -0.55, "F2": -0.54, "F3": -0.63, "F4": -0.69, "F5": -0.54, "F6": -0.55}, "mean_basin_volumes_Å3": {"K": 19.9, "Cu": 6.4, "H": 0.8, "F": 14.6}}, "ground_state": {"method": "r²SCAN", "program": "our DFT code", "energy_above_hull_meV_per_atom": 41, "magnetic_order": "ferromagnetic", "kind_of_order_is_decided_in_this_method": false}, "notes_on_the_results": {"notes": ["The remaining notes are on the crystal's structure and ground state.", "The magnetic order is undecided, since the lowest states are too close to rank with confidence.", "Without a U, the gap in r²SCAN of a compound with moments on an open d shell can be several times too narrow."]}, "run_times": {"this_property": ["Our DFT code, r²SCAN single point with Bader charges (9 atoms, 392 k-points, spin-polarised): 63 s on 16 vCPUs (Intel Xeon)."]}}